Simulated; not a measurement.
{"formula": "Ca2Y3Se6", "space_group": "C2/m", "property": "orbital make-up of the electronic states", "method": {"name": "r²SCAN+rVV10, with Löwdin's projections of the states", "program": "our DFT code", "known_error": "In our tests on 61 crystals, our DFT code and VASP agreed within 0.05 eV on a centre and 1 point on a share nine times in ten, but another choice of orbitals often changes a share by 10 to 60% of itself, and typically moves a centre by 0.1 eV, or by 0.3 for an early metal's d and 0.7 for a metal's p."}, "notes": ["Our DFT code projects the states on free atoms' orbitals, made orthogonal by Löwdin's method, and our own script averages over energy, so counts and shares are approximate.", "A shell's centre is the mean energy of the middle 80% of its filled states, over all its element's atoms, and its marks are the means around their 10% and 90% points. Its count includes its share of the bonds, so a formally empty shell has one too.", "Energies are from the Fermi level, and states are counted down to −17 eV. A shell may have gaps between its marks, so its centre is a mean and needn't be a level. Weight in a distant band can pull a mark far out, and the centre too.", "Densities of states are of both spins, and are converged to about 5%, except beside narrow peaks and in dips. Those at the Fermi level are averaged over about 0.1 eV, so beside a steep edge they take in its tail.", "The rest of the states lies in shells that aren't named, such as most elements' outer s, or in no orbital, as between the atoms. Most metals' empty p shells aren't projected on, so their neighbours' counts and shares take in part of that weight.", "The empty d shell of Ca is projected on for the shares, and not for the counts.", "The d shells of Ca and Y are wide enough to take in part of the neighbours' states, so their weight in the filled states and at the Fermi level can be too high.", "These states are calculated without spin–orbit coupling, which would split Se 4p."], "values": {"filled_shells": {"Y 4d": {"electrons_per_atom": 1.9, "centre_eV": null, "lower_mark_eV": null, "upper_mark_eV": -1.2}, "Se 4p": {"electrons_per_atom": 4.9, "centre_eV": -4.25, "lower_mark_eV": -5.4, "upper_mark_eV": -3.2}}, "states_at_the_fermi_level_per_eV_per_atom": 0.24, "mean_states_per_eV_per_atom_in_ranges_from_the_fermi_level": {"−1.5 to 0 eV": 0.061, "−0.3 to 0 eV": 0.19, "0 to 0.3 eV": 0.32, "0 to 1.5 eV": 0.47}, "shares_at_the_fermi_level_percent": {"Y 4d": 68, "Ca 3d": 18, "Se 4p": 9, "the rest": 6}, "states_at_the_fermi_level_per_eV_per_atom_of_its_element": {"Ca 3d": 0.23, "Y 4d": 0.6, "Se 4p": 0.04}}, "structure": {"cell": {"a": 7.057, "b": 12.215, "c": 7.166, "beta": 109.07}, "sites": [["Ca", "4g", 0, 0.1672, 0], ["Y", "2c", 0, 0, 0.5], ["Y", "4h", 0, 0.3348, 0.5], ["Se", "4i", 0.2516, 0, 0.2558], ["Se", "8j", 0.2466, 0.1671, 0.7422]], "relaxed_in": "r²SCAN+rVV10", "starting_structure": "a calculated one from the Alexandria database"}, "ground_state": {"method": "r²SCAN+rVV10", "program": "our DFT code", "energy_above_hull_meV_per_atom": 3, "magnetic_order": "none"}, "notes_on_the_results": {"notes": ["Part of Y 4d lies far down, among the s bands, which pull its lower mark down to −12.2 eV, and can pull its centre too, which comes out at −4.78 eV, so neither is given as a value.", "Within 1.5 eV of the Fermi level the density of states, per eV and atom and averaged over about 0.1 eV, is highest (0.62) at +1.30 eV. Unaveraged, it is under 0.002, as in a gap or a very light band, from about −2.50 to −0.70 eV."]}, "run_times": {"this_property": ["Our DFT code, r²SCAN+rVV10 single point with density of states, 2 runs (11 atoms, 6×6×6 k-mesh, 1,210-point k-mesh for the density of states): 53 to 68 s each on 16 vCPUs (AMD EPYC).", "Of these, the runs added for the analysis of the shells (methods run: r²SCAN+rVV10) used 14 vCPU-minutes.", "Of these, the runs added for the analysis of the Fermi level (methods run: r²SCAN+rVV10) used 18 vCPU-minutes.", "A calculation may also rest on runs that weren't added for it."]}}